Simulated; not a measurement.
{"formula": "MnZr4(PO4)6", "space_group": "R-3", "property": "effective masses", "method": {"name": "r²SCAN+U without spin–orbit coupling or phonons, as the bare bands' conductivity masses, averaged over each edge's carriers at 300 K", "program": "The DFT code and BoltzTraP2 26.3.1"}, "notes": ["A carrier's mass is the harmonic mean over directions.", "The distance to the next band is the least at one k-point, among the states within 0.1 eV of the edge.", "A density-of-states mass is that of one band with both spins which would hold as many carriers.", "The moments are held in their order, which a real crystal may have lost at 300 K. Another order, even of nearly the same energy, can halve or double a heavy mass.", "These masses can depend strongly on the U, and with the same U two codes differed by a quarter in one of our tests. Real carriers in such a crystal may hop as small polarons, which are left out.", "Coordinates of k are in the reciprocal axes of the conventional cell.", "The remaining notes are on the crystal's structure and ground state.", "In our tests on oxides of divalent Mn or Ni, the gap in r²SCAN with a U was mostly too narrow, by up to 1.8 eV.", "r²SCAN+U can choose the wrong magnetic order, or give one to a crystal that really has none."], "caution": "Some of these results are doubtful; see the notes after them.", "structure": {"cell": {"a": 8.902, "c": 21.799}, "sites": [["Mn", "3a", 0, 0, 0], ["Zr", "6c", 0, 0, 0.1472], ["Zr", "6c", 0, 0, 0.3667], ["P", "18f", 0.0135, 0.2956, 0.7456], ["O", "18f", 0.0166, 0.1983, 0.6891], ["O", "18f", 0.02, 0.2057, 0.416], ["O", "18f", 0.0181, 0.1999, 0.8039], ["O", "18f", 0.0301, 0.8434, 0.923]], "relaxed_in": "r²SCAN+U (U = 1.7 eV on Mn)", "starting_structure": "a calculated one from the Open Quantum Materials Database"}, "values": {"electron_mass_mₑ": 9.7, "electron_masses_by_direction_mₑ": {"in the ab plane": 15, "along c": 5.6}, "electron_density_of_states_mass_mₑ": 4.6, "effective_density_of_conduction_states_at_300_K_per_cm3": 2.4e+20, "conduction_bottom_at": "zone-boundary point k = (0, 0, 1.5)", "distance_to_the_next_conduction_band_of_its_spin_eV": 0.28, "distance_to_the_conduction_bottom_of_the_other_spin_eV": 0.27, "hole_mass_mₑ": 4.8, "hole_masses_by_direction_mₑ": {"in the ab plane": 5.4, "along c": 3.9}, "hole_density_of_states_mass_mₑ": 7.6, "effective_density_of_valence_states_at_300_K_per_cm3": 5.2e+20, "valence_top_at": "zone-boundary point k = (0.5, 0, 0.5)", "distance_to_the_next_valence_band_of_its_spin_eV": 0.0, "distance_to_the_valence_top_of_the_other_spin_eV": 0.01}, "ground_state": {"method": "r²SCAN+U", "program": "dft", "energy_above_hull_meV_per_atom": 2, "magnetic_order": "ferromagnetic", "kind_of_order_is_decided_in_this_method": false}, "notes_on_the_results": {"notes": ["The remaining notes are on the crystal's structure and ground state.", "The magnetic order is undecided, since the lowest states are too close to rank with confidence. The spins lie 8.9 Å or more apart and hardly couple, so they would be paramagnetic at all but the lowest temperatures.", "The gap depends on the order: in r²SCAN+U and on the same k-points, another state, with opposed spins and no net moment, has a gap that is 0.06 eV wider."], "on_the_method": {"known_error": "We have no test on magnets or on bands as narrow as its electrons' and holes', whose masses depend strongly on the functional and the U, and whose real carriers often hop as small polarons."}}, "run_times": {"this_property": ["r²SCAN+U single point with band energies, 6 runs (35 atoms, 98 k-points, spin-polarised): from 22 s (bands at 1 k-point) to 2.6 min (bands at 320 k-points) on 16 vCPUs (AMD EPYC), summing to 9.8 min.", "BoltzTraP2, band interpolation and Boltzmann transport (35 atoms, 20 bands, 415 irreducible k-points): 9 s on 4 vCPUs (AMD EPYC).", "Together these used 2.6 vCPU-hours."]}}